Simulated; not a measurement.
{"formula": "KNaAl2H8", "space_group": "R-3m", "property": "relaxed structure and formation energy", "method": {"name": "r²SCAN", "program": "dft", "known_error": "On compounds other than oxides and halides in our tests, it missed measured formation enthalpies by 0.06 eV per atom and volumes by 1.6% on average. Its competing phases and elements may have used any of our builds. Put on one zero, their energies agreed within 0.13 meV per atom in nine of ten, but about one magnetic run in fifty ended in another state."}, "notes": ["A learned potential took the relaxation's first steps, and DFT finished it. No distortion of lower symmetry was looked for, except any that an order of spins or orbitals brings, so the crystal may be unstable against one.", "The hull is built from a list of measured and predicted phases of these elements, in the same method. Most of those were relaxed by a learned potential and then loosely by DFT, which in a few left the potential's cell as it was.", "The formation energy leaves out zero-point energy, which matters with so much hydrogen.", "A label such as H1 counts that element's sites, in the structure's order.", "The formation energy is relative to bcc K, bcc Na, fcc Al and H₂ molecules.", "Our list of phases has no other structure of this formula, so none was compared.", "The gap in r²SCAN is typically 20 to 30% too narrow, by our tests."], "values": {"formation_energy_eV_per_atom": -0.235, "energy_above_hull_meV_per_atom": 6, "cohesive_energy_eV_per_atom": 2.55, "band_gap_eV": 5.36, "gap_is_direct": false, "least_direct_gap_eV": 5.74, "density_g_per_cm3": 1.26, "volume_Å3_per_atom": 13.59, "magnetic_order": "none", "dimensions_of_bonding": 3, "is_polar": false, "nearest_neighbours_Å": {"Al–H": 1.62, "Na–H": 2.36, "K–H": 2.7}, "neighbours": {"K": "14 H (2 at 2.70 and 12 at 3.09 Å)", "Na": "6 H at 2.36 Å", "Al": "4 H at 1.62 Å [AlH₄ tetrahedron]", "H1": "1 Al at 1.62 Å and 1 K at 2.70 Å", "H2": "1 Al at 1.62 Å, 1 Na at 2.36 Å and 2 K at 3.09 Å"}, "shortest_distances_of_other_pairs_Å": {"Na–Al": 3.36, "K–Al": 3.73, "Al–Al": 3.92}, "lowest_mixture_of_other_formulas": [{"formula": "KAlH4", "space_group": "Pnma", "share_of_atoms": 0.5, "formation_energy_eV_per_atom": -0.274, "structure_is_from": "the Materials Project"}, {"formula": "NaAlH4", "space_group": "I4_1/a", "share_of_atoms": 0.5, "formation_energy_eV_per_atom": -0.208, "structure_is_from": "the Materials Project"}], "energy_above_that_mixture_meV_per_atom": 6}, "structure": {"cell": {"a": 5.466, "c": 18.911}, "sites": [["K", "3a", 0, 0, 0], ["Na", "3b", 0, 0, 0.5], ["Al", "6c", 0, 0, 0.2282], ["H", "6c", 0, 0, 0.1425], ["H", "18h", 0.1718, 0.8282, 0.4099]], "relaxed_in": "r²SCAN", "before_relaxation": {"source": "a calculated one from the Open Quantum Materials Database", "space_group": "R-3m", "cell": {"a": 5.223, "c": 18.53}, "sites": [["K", "3a", 0, 0, 0], ["Na", "3b", 0, 0, 0.5], ["Al", "6c", 0, 0, 0.2314], ["H", "6c", 0, 0, 0.1434], ["H", "18h", 0.1643, 0.8357, 0.4056]]}}, "notes_on_the_results": {"notes": ["Through its 6 H, Na shares corners with 6 Al. Through its 4 H, Al shares corners with 3 Na. That count leaves out K.", "No moments survive from a start with parallel spins.", "The band gap is indirect, from a point near k = (0.25, 0.38, 1) to the zone-boundary point k = (0, 0, 1.5). The least direct gap lies at a point near k = (0.28, 0.36, 1). Here k is in the reciprocal axes of the conventional cell."]}, "run_times": {"relaxation_and_ground_state": ["The learned potential PET-MAD, first guess at the structure, which DFT may not use (12 atoms): 13 s on 4 vCPUs (AMD EPYC).", "r²SCAN single point, 2 runs (12 atoms): 5 s (108 k-points, spin-polarised) and 8 s (245 k-points) on 4 vCPUs (Intel Xeon).", "r²SCAN relaxation (12 atoms, 108 k-points, 5 steps): 14 s on 4 vCPUs (Intel Xeon).", "r²SCAN single point with band energies, 3 runs (12 atoms, 108 k-points): from 5 s (bands at 51 k-points) to 7 s (bands at 20 k-points) on 4 vCPUs, summing to 17 s.", "Together these used 3.8 vCPU-minutes."]}}